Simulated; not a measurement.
{"formula": "NaV(SO4)2", "space_group": "C2/m", "property": "altermagnetism and spin splitting", "method": {"name": "r²SCAN+U (U = 1 eV on V)", "program": "dft", "known_error": "Its classing of a given order agreed with a second analysis for all 137 antiferromagnets in our tests, so it is as sure as the calculated order and structure."}, "notes": ["These values belong to the calculated collinear order, which may well not be the real one, and another order would have others.", "In the calculated order, spins are opposed in half of the V–V pairs at 4.80 Å and in all at 5.18 Å. The real crystal's pattern can be another.", "The remaining notes are on the crystal's structure and ground state.", "In our tests on oxides, the gap in r²SCAN with a U missed measured ones by 0.5 eV on average, and was about as often too wide as too narrow.", "r²SCAN+U can choose the wrong magnetic order, or give one to a crystal that really has none."], "caution": "The crystal's structure or ground state is in some doubt; see the notes after the results.", "values": {"is_altermagnet": false, "largest_spin_moment_within_a_sphere_μB": 1.57}, "structure": {"cell": {"a": 8.081, "b": 5.177, "c": 7.074, "beta": 90.33}, "sites": [["Na", "2a", 0, 0, 0], ["V", "2c", 0, 0, 0.5], ["S", "4i", 0.3588, 0, 0.7214], ["O", "4i", 0.2427, 0, 0.5603], ["O", "4i", 0.2816, 0, 0.9041], ["O", "8j", 0.0313, 0.2667, 0.2965]], "relaxed_in": "r²SCAN+U (U = 1 eV on V)", "starting_structure": "a measured one from the Crystallography Open Database"}, "ground_state": {"method": "r²SCAN+U", "program": "dft", "energy_above_hull_meV_per_atom": 0, "magnetic_order": "antiferromagnetic", "kind_of_order_is_decided_in_this_method": false}, "notes_on_the_results": {"notes": ["It isn't an altermagnet, since a translation takes one spin's atoms to the other's, which makes the two spins' bands the same at every k-point. None of the orders that were searched is one.", "The remaining notes are on the crystal's structure and ground state.", "The magnetic order is undecided, since the lowest states are too close to rank with confidence.", "The gap depends on the order: in r²SCAN+U and on the same k-points, another state, with a net moment of 2.0 μB per formula unit, has a gap that is 0.36 eV narrower."]}}